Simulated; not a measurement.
{"formula": "SrAu2(SO4)4", "space_group": "C2/c", "property": "Mössbauer parameters", "of": {"nucleus": "197Au"}, "method": {"name": "r²SCAN", "program": "dft", "known_error": "Those of linear gold(I) were 11 to 38% too small, and those of square-planar gold(III) up to 1.9 mm/s off, most of all where the measured one is near zero."}, "notes": ["Spin–orbit coupling is left out, which can move the gradients at and beside Au. In our tests it moved some heavy elements' by next to nothing, and Bi's in Bi₂Se₃ by over half.", "The remaining notes are on the crystal's structure and ground state.", "In our tests on compounds of Rh, Ir, Pd, Pt or Au with oxygen or a halogen, the gap in r²SCAN was typically 30 to 50% narrower than HSE06's, which may itself be too wide."], "values": {"sites": {"Au1": {"isomer_shift_mm_per_s": null, "quadrupole_splitting_mm_per_s": 0.71, "Vzz_1e21_V_per_m2": 6.49, "asymmetry": 0.48, "Vzz_axis": "at 83° to its shortest bond (to O)"}, "Au2": {"isomer_shift_mm_per_s": null, "quadrupole_splitting_mm_per_s": 0.89, "Vzz_1e21_V_per_m2": 8.18, "asymmetry": 0.4, "Vzz_axis": "at 86° to its shortest bond (to O)"}}}, "structure": {"cell": {"a": 9.8, "b": 15.754, "c": 10.566, "beta": 115.29}, "sites": [["Sr", "4e", 0, 0.371, 0.25], ["Au", "4a", 0, 0, 0], ["Au", "4c", 0.25, 0.25, 0], ["S", "8f", 0.0672, 0.1948, 0.5337], ["S", "8f", 0.2056, 0.4436, 1.005], ["O", "8f", 0.0068, 0.1186, 0.4348], ["O", "8f", 0.0365, 0.2116, 0.8944], ["O", "8f", 0.0584, 0.2643, 0.4418], ["O", "8f", 0.1267, 0.0386, 0.9037], ["O", "8f", 0.1404, 0.428, 0.1013], ["O", "8f", 0.1439, 0.4886, 0.4053], ["O", "8f", 0.1928, 0.3653, 0.9143], ["O", "8f", 0.2119, 0.1768, 0.6465]], "relaxed_in": "r²SCAN", "starting_structure": "a calculated one from the Materials Project"}, "ground_state": {"method": "r²SCAN", "program": "dft", "energy_above_hull_meV_per_atom": 0, "magnetic_order": "none"}, "notes_on_the_results": {"notes": ["The parameters are for atoms at rest. Velocities are for the γ ray of 77.3 keV. The splitting has the sign of eQVzz, for the ground level's tabulated quadrupole moment Q of +547 mb (Stone, IAEA, INDC(NDS)-0833, 2021). A site's number counts its element's sites in the structure's order.", "At Au1 the isomer shift comes out as −0.16 mm/s.", "At Au2 the isomer shift comes out as −0.07 mm/s.", "By Löwdin's projections in the DFT code, Au1's d orbitals hold 9.00 electrons, and dxy + dx²−y² − (dxz + dyz)/2 − dz² is −0.71, with z along the axis of Vzz; Au2's d orbitals hold 8.99 electrons, and dxy + dx²−y² − (dxz + dyz)/2 − dz² is −0.71, with z along the axis of Vzz. These counts move charge from anions to cations, so they compare only between sites with like neighbours, and to about 0.03 electron. A positive imbalance makes Vzz more positive, but uneven p orbitals, which aren't counted, often outweigh it.", "The isomer shift is against a source in Pt, from the density at the nucleus by a straight line that is fitted to the measured shifts of 12 sites. It misses those by nearly a fifth of their range, so the shift isn't given as a value."]}, "run_times": {"this_property": ["r²SCAN single point with electric field gradients (46 atoms, 63 k-points): 60 s on 4 vCPUs (Intel Xeon).", "r²SCAN single point (46 atoms, 63 k-points): 33 s on 16 vCPUs (AMD EPYC).", "Together these used 13 vCPU-minutes."]}}